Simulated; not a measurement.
{"formula": "Tl2CaP4O12", "space_group": "I-4", "property": "refractive index and optical absorption", "method": {"name": "r²SCAN with spin–orbit coupling, by independent particles, with the shift that would give HSE06's gap without the coupling, and without excitons, local fields or phonons", "program": "dft", "known_error": "In our tests it missed 15 measured gaps of compounds of Tl, Pb or Bi by 0.4 eV on average, mostly too low, and eight refractive indices were 4% too high."}, "notes": ["Each transition is smeared by 0.1 eV, which limits how well an onset is placed.", "The remaining notes are on the crystal's structure and ground state.", "The gap in r²SCAN is typically 20 to 30% too narrow, by our tests.", "With spin–orbit coupling a gap in r²SCAN is usually too narrow, so it needn't be nearer the real one than the gap without."], "values": {"refractive_index_at_long_wavelengths": 1.75, "electronic_permittivity": 3.05, "refractive_index_at_589_nm": 1.77, "refractive_index_at_589_nm_by_polarisation": {"across c": 1.75, "along c": 1.81}, "birefringence_at_long_wavelengths": 0.053, "birefringence_at_589_nm": 0.062, "abbe_number": 37, "onset_of_direct_absorption_at_1_per_μm_eV": 5.44, "onset_above_band_gap_eV": 0.3, "onset_of_direct_absorption_at_10_per_μm_eV": 5.45, "direct_absorption_at_589_nm_per_μm": 0, "efficiency_of_an_ideal_solar_cell_0.5_μm_thick_by_direct_absorption_percent": 0.0}, "structure": {"cell": {"a": 7.527, "c": 9.937}, "sites": [["Tl", "4e", 0, 0, 0.1675], ["Ca", "2c", 0, 0.5, 0.25], ["P", "8g", 0.1586, 0.2137, 0.5308], ["O", "8g", 0.0488, 0.8108, 0.5709], ["O", "8g", 0.1206, 0.6801, 0.0483], ["O", "8g", 0.1828, 0.7407, 0.342]], "relaxed_in": "r²SCAN", "starting_structure": "a guess, made by putting other elements into another crystal's structure, and relaxing or resizing it with learned potentials"}, "ground_state": {"method": "r²SCAN", "program": "dft", "energy_above_hull_meV_per_atom": 0, "magnetic_order": "none"}, "notes_on_the_results": {"notes": ["Every transition is moved up by 0.65 eV, which without the coupling would make the least direct gap 5.87 eV, as in HSE06. The coupling narrows r²SCAN's least direct gap by 0.43 eV, to 4.79 eV, which the shift makes 5.44 eV. It narrows r²SCAN's band gap by 0.41 eV, and the same change turns the 5.55 eV in HSE06 into 5.14 eV.", "Up to 12 eV, the mean ε₂, smoothed by 0.1 eV, has peaks of 3.1 at 5.7 eV, 3.1 at 7.9 eV, 2.1 at 8.6 eV and 2.9 at 10.8 eV.", "Without the coupling, by the same functional and shift, absorption would reach 1 per μm at 5.87 eV, which is 0.32 eV above its band gap of 5.55 eV; the index at 589 nm would be 1.76; the Abbe number would be 41.0; a film's efficiency would be 0.0%."]}, "run_times": {"this_property": ["r²SCAN single point, 2 runs (19 atoms): 16 s (45 k-points) and 31 s (5×5×5 k-mesh) on 4 vCPUs (Intel Xeon).", "HSE06 single point with band energies (19 atoms, 16 k-points, bands at 4 k-points): 43 s on 16 vCPUs (Intel Xeon).", "r²SCAN+SOC single point with band energies (19 atoms, 45 k-points, with a search for the band edges over many further k-points): 37 s on 16 vCPUs (Intel Xeon).", "r²SCAN+SOC single point with independent-particle optics (19 atoms, 108 k-points, 2,916-point k-mesh for the optics, 258 bands): 19 min on 16 vCPUs (Intel Xeon).", "r²SCAN single point with independent-particle optics (19 atoms, 108 k-points, 2,916-point k-mesh for the optics, 129 bands): 3.8 min on 16 vCPUs (Intel Xeon).", "r²SCAN single point with independent-particle optics (19 atoms, 4×4×4 k-mesh, 129 bands, k·p interpolation between the k-points): 74 s on 4 vCPUs (Intel Xeon).", "Together these used 6.5 vCPU-hours."]}}